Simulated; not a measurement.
{"formula": "BaAg2SiTe2S2", "space_group": "Fmm2", "property": "effective masses", "method": {"name": "r²SCAN+rVV10 without spin–orbit coupling or phonons, as the bare bands' conductivity masses, averaged over each edge's carriers at 300 K", "program": "The DFT code and BoltzTraP2 26.3.1", "known_error": "In our tests against HSE06 with spin–orbit coupling, r²SCAN's mean masses were 8% off for the electrons of 12 semiconductors and 13% off for the holes of nine, which were mostly too light."}, "notes": ["A carrier's mass is the harmonic mean over directions.", "The distance to the next band is the least at one k-point, among the states within 0.1 eV of the edge.", "Coordinates of k are in the reciprocal axes of the conventional cell.", "The remaining notes are on the crystal's structure and ground state.", "r²SCAN+rVV10 puts Cu's and Ag's filled d levels too high, so such a compound's gap is typically 0.6 to 1.1 eV too narrow, and can close."], "structure": {"cell": {"a": 9.722, "b": 10.676, "c": 8.297}, "sites": [["Ag", "8b", 0.25, 0.25, 0], ["Ba", "4a", 0, 0, 0.2184], ["Si", "4a", 0, 0, 0.6915], ["Te", "8c", 0, 0.1939, 0.8641], ["S", "8d", 0.1835, 0, 0.5553]], "relaxed_in": "r²SCAN+rVV10", "starting_structure": "a calculated one from the Open Quantum Materials Database"}, "values": {"electron_mass_mₑ": 0.34, "electron_masses_by_direction_mₑ": {"along b": 0.31, "along a": 0.32, "along c": 0.4}, "electron_density_of_states_mass_mₑ": 0.4, "effective_density_of_conduction_states_at_300_K_per_cm3": 6.4e+18, "conduction_bottom_at": "Γ", "distance_to_the_next_conduction_band_eV": 1.08, "hole_mass_mₑ": 0.5, "hole_masses_by_direction_mₑ": {"along b": 0.34, "along a": 0.56, "along c": 0.81}, "hole_density_of_states_mass_mₑ": 0.52, "effective_density_of_valence_states_at_300_K_per_cm3": 9.4e+18, "valence_top_at": "zone-boundary point k = (0, 0, 1)", "distance_to_the_next_valence_band_eV": 0.79}, "ground_state": {"method": "r²SCAN+rVV10", "program": "dft", "energy_above_hull_meV_per_atom": 82, "magnetic_order": "none"}, "run_times": {"this_property": ["r²SCAN+rVV10 single point with band energies (8 atoms, 4×4×4 k-mesh, bands at 58 k-points): 40 s on 4 vCPUs (Intel Xeon).", "r²SCAN+rVV10 single point with band energies, 5 runs (8 atoms, 4×4×4 k-mesh): from 6 s (bands at 109 k-points) to 31 s (bands at 141 k-points) on 16 vCPUs, summing to 1.7 min.", "BoltzTraP2, band interpolation and Boltzmann transport (8 atoms, 2 bands, 456 irreducible k-points): 21 s on 4 vCPUs (Intel Xeon).", "Together these used 31 vCPU-minutes."]}}